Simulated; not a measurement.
{"material": "amorphous SiO₂/largely crystalline HfO₂ with an oxide layer of 50% La and 50% Na, at 10.9×10¹⁴ cations/cm²", "family": "thinner and thicker dipole layers between amorphous silica and largely crystalline hafnia", "design": {"dopant": "Na", "codopant": "La", "share": 50, "cations": 12}, "added_cations_1e14_per_cm2": {"La": 5.44, "Na": 5.44}, "method": "Learned potentials made this structure. NEP89 quenched the two films, and PET-MAD relaxed them, and then, with every mass set to 25 u, melted the middle of the stack at 5000 K, held it at 3200 K for 4.5 ps, cooled it to 1400 K in 9 ps and then to 100 K, and relaxed it. r²SCAN at 500 eV (PAW, Γ point, dipole correction) then relaxed it for up to 12 steps, towards 0.12 eV/Å. Atoms tagged 0 stayed where the potentials put them, and those tagged 2 moved as one body. The undoped stacks' and crystalline oxides' values were calculated beforehand in the DFT code, with the same PAW files. A threshold shift is the vacuum step of a blank, which is the same stack with a layer of HfO₂, less this stack's. The blank's layer has as many cations as this one. What HSE06 adds to the blank is taken from a blank with eight. No cell was tested for whether bonds still join the silica to the hafnia.", "check_against_measurements": "At this dose the method failed its check. With La, Al and Y, mean shifts from the blank were 0.37 V off, where predicting no shift gives 0.29, though the three came out in the measured order. From the stack with no layer, which wasn't the check's zero, they were 0.20 V off. The measured values were interpolated or scaled from other doses, and the other elements and quantities are unchecked at this one. Measured with La alone, in other stacks: −55 mV for each 10¹⁴/cm² (Suarez-Segovia et al., IEEE Electron Device Letters), and −0.35 V from a cap of unknown dose (Sato et al., VLSI Symposium 2008). No measured shift was compared for Na.", "limits": "There is no silicon channel, gate metal or fixed charge, and the layer was put at the interface by hand. The potentials have no explicit long-range electrostatics. PET-MAD's energies favour large dipoles more than r²SCAN's do, so it probably exaggerates differences between layers. The slab's free faces can set its gap. The melt's height is fixed by an assumed volume for each oxide, which the added thickness mostly repeats.", "note": "This is one small glass. Its step scatters from glass to glass by 0.6 to 1.2 V, depending on the layer, so only the mean of many is a prediction. A state's shares are as the DFT code divides it among the atoms, and another division would give other shares.", "zero_of_the_shifts": "The blank only adds HfO₂ to HfO₂, which should shift nothing, yet its vacuum step lies 0.41 ± 0.05 V from that of the stack with no layer, for an unknown cause. So the zero of these shifts is unsure by about that much, and those from the blank were mostly more negative than the measured ones.", "threshold_shift_of_all_cells_V": {"mean": -1.613, "standard_error": 0.081, "cells": 126, "mean_from_the_stack_with_no_layer": -1.198}, "r2SCAN": {"vacuum_step_hafnia_less_silica_eV": 1.298, "slab_gap_eV": 2.687, "highest_filled_state_shares": {"O": 0.85, "Si": 0.0, "Hf": 0.01, "Na": 0.01, "La": 0.13}, "lowest_empty_state_shares": {"O": 0.69, "Si": 0.23, "Hf": 0.0, "Na": 0.08, "La": 0.01}, "threshold_shift_V": -2.736, "largest_force_left_eV_per_angstrom": 0.103, "dopants": {"La": {"effective_coordination_number": 5.0, "oxygen_bond_angstrom": 2.393, "share_of_its_oxygens_on_Si": 0.42, "share_of_its_oxygens_on_Hf": 0.54}, "Na": {"effective_coordination_number": 3.66, "oxygen_bond_angstrom": 2.346, "share_of_its_oxygens_on_Si": 0.67, "share_of_its_oxygens_on_Hf": 0.25}}, "Si_O_Si_bridges": 42, "oxygens_on_one_Si": 12, "O_O_bonds": 0}, "structure_from_the_learned_potentials": {"cell_angstrom": [10.5, 10.5, 30.0], "elements": "O Si Si O O Si Si O O Si O O O O O O Si Si O O O O O Si O O O O O Si O O Si Si Si O O O O O Si O Si O O Si O Si O O O O O O Si Si Si O Si O Si O O O O O Si Si Si O O O O O Hf O O O O O Hf O Hf O Hf O O O O Hf O O O O O Hf O Hf Hf O Hf O O Hf Hf O O O O Hf O O Hf O O Hf Hf O Hf Hf O Hf Hf O O O Hf O O O O Hf O Hf O O Hf Hf O O O O O O O O O O Na La La La O Na Na O La La La O O Na Na O Na O O O", "tags": "100010010110110111110011000011111010011100101100100110011100101100100111222212212121221211222221122221211212112212211212111111212112211222111111111111111111111111111111", "positions_angstrom": [[1.731, 5.334, 9.987], [0.858, 0.258, 6.59], [0.683, 7.931, 6.242], [0.767, 7.976, 7.872], [6.678, 3.38, 16.053], [5.648, 7.048, 6.497], [1.409, 3.101, 6.655], [4.248, 5.604, 12.893], [6.904, 7.275, 5.444], [2.842, 1.842, 11.916], [10.225, 9.33, 12.616], [8.52, 2.298, 8.117], [5.013, 1.687, 17.337], [5.788, 10.413, 11.941], [2.857, 6.079, 7.962], [4.235, 10.043, 14.035], [2.729, 5.766, 13.632], [5.683, 3.181, 17.279], [8.696, 7.708, 11.224], [4.282, 2.416, 12.109], [10.346, 3.455, 6.397], [1.143, 9.414, 5.708], [1.818, 1.924, 13.227], [9.379, 9.192, 11.302], [4.306, 6.373, 5.841], [8.108, 4.556, 6.896], [7.948, 8.412, 7.529], [8.141, 2.042, 5.644], [8.23, 10.344, 11.229], [7.543, 2.536, 9.421], [8.811, 5.182, 11.638], [2.012, 8.148, 9.813], [4.861, 6.643, 11.771], [8.178, 8.204, 5.908], [6.729, 10.495, 10.677], [1.36, 10.481, 8.113], [1.685, 6.778, 5.714], [10.304, 3.78, 9.985], [6.37, 9.356, 9.547], [2.065, 7.096, 13.022], [8.206, 0.493, 6.198], [6.148, 6.028, 7.645], [9.385, 3.686, 11.308], [6.993, 0.261, 7.293], [1.746, 4.562, 13.05], [5.491, 9.414, 13.258], [1.627, 2.932, 8.242], [8.802, 3.104, 6.721], [10.177, 9.474, 9.91], [5.395, 8.51, 7.226], [6.852, 3.969, 9.147], [8.238, 2.652, 10.877], [6.409, 6.25, 11.37], [9.749, 0.4, 6.712], [2.838, 5.842, 6.368], [1.399, 3.724, 9.694], [7.936, 6.333, 10.862], [4.852, 8.101, 12.444], [6.639, 9.308, 7.961], [1.596, 1.596, 6.022], [0.935, 3.24, 13.572], [2.412, 4.269, 6.082], [2.124, 2.765, 10.713], [6.48, 1.344, 9.758], [9.667, 7.594, 5.719], [8.064, 9.692, 5.203], [2.649, 6.62, 9.497], [0.899, 9.18, 8.963], [7.376, 5.182, 8.213], [8.183, 6.11, 9.266], [10.081, 3.152, 12.631], [4.014, 6.595, 10.375], [4.681, 6.668, 22.986], [4.351, 8.417, 24.796], [3.203, 10.167, 24.37], [7.16, 4.918, 24.75], [6.14, 6.596, 19.195], [9.604, 8.42, 24.794], [7.203, 10.171, 22.791], [8.916, 3.203, 19.036], [0.539, 1.418, 23.264], [1.936, 8.821, 15.591], [5.796, 4.917, 23.272], [8.925, 6.646, 19.18], [3.206, 3.167, 24.368], [1.908, 4.923, 24.747], [9.806, 8.409, 17.262], [7.209, 6.662, 22.789], [6.265, 3.235, 18.888], [7.508, 10.201, 20.68], [4.679, 3.168, 22.977], [4.677, 10.17, 22.986], [9.93, 6.671, 22.981], [1.906, 1.418, 24.736], [9.603, 4.923, 24.797], [2.229, 10.103, 20.654], [3.374, 8.399, 20.794], [8.459, 6.668, 24.374], [5.794, 1.42, 23.275], [9.601, 1.413, 24.792], [8.457, 3.169, 24.379], [8.601, 1.456, 20.881], [1.953, 3.172, 22.784], [2.31, 3.138, 20.765], [4.764, 4.983, 19.433], [7.209, 3.168, 22.792], [0.035, 1.753, 17.502], [9.929, 3.172, 22.988], [0.853, 1.406, 21.13], [10.155, 1.424, 19.421], [9.923, 10.168, 22.976], [7.162, 8.417, 24.742], [10.091, 4.94, 19.373], [1.953, 10.165, 22.783], [1.958, 6.667, 22.784], [7.512, 3.191, 20.631], [7.512, 6.658, 20.673], [4.348, 1.422, 24.796], [4.911, 8.354, 19.302], [3.205, 6.667, 24.372], [3.335, 4.976, 20.892], [4.798, 1.315, 19.459], [2.212, 6.708, 20.631], [3.62, 6.646, 18.951], [0.806, 5.038, 21.09], [0.884, 10.13, 19.16], [0.544, 4.922, 23.269], [0.96, 6.836, 19.019], [1.91, 8.42, 24.741], [8.844, 10.237, 19.026], [0.821, 8.395, 21.115], [8.457, 10.167, 24.373], [7.16, 1.422, 24.751], [10.034, 8.456, 19.363], [6.044, 4.81, 21.086], [4.35, 4.913, 24.791], [0.543, 8.421, 23.266], [5.792, 8.419, 23.272], [4.653, 4.448, 17.34], [6.068, 1.483, 21.069], [3.656, 10.162, 18.984], [10.487, 4.866, 17.341], [8.594, 8.464, 20.854], [2.365, 1.305, 16.143], [6.08, 8.429, 21.081], [8.584, 4.88, 20.914], [5.294, 8.502, 17.289], [8.482, 0.67, 15.874], [4.066, 1.016, 9.736], [2.029, 3.182, 17.042], [3.766, 10.155, 16.378], [1.001, 6.938, 16.621], [3.359, 1.309, 20.933], [0.44, 10.382, 16.507], [0.406, 6.359, 11.808], [3.699, 3.095, 19.254], [7.628, 9.498, 16.937], [2.081, 9.401, 13.227], [8.991, 2.916, 16.409], [6.751, 9.156, 14.184], [2.699, 0.312, 11.402], [4.698, 6.467, 16.422], [5.223, 3.382, 13.777], [1.012, 3.228, 19.292], [8.468, 0.05, 13.745], [6.223, 10.194, 19.122], [2.802, 5.671, 15.228], [0.462, 3.352, 15.067]]}, "structure_after_r2SCAN": {"cell_angstrom": [10.5, 10.5, 30.0], "elements": "O Si Si O O Si Si O O Si O O O O O O Si Si O O O O O Si O O O O O Si O O Si Si Si O O O O O Si O Si O O Si O Si O O O O O O Si Si Si O Si O Si O O O O O Si Si Si O O O O O Hf O O O O O Hf O Hf O Hf O O O O Hf O O O O O Hf O Hf Hf O Hf O O Hf Hf O O O O Hf O O Hf O O Hf Hf O Hf Hf O Hf Hf O O O Hf O O O O Hf O Hf O O Hf Hf O O O O O O O O O O Na La La La O Na Na O La La La O O Na Na O Na O O O", "tags": "100010010110110111110011000011111010011100101100100110011100101100100111222212212121221211222221122221211212112212211212111111212112211222111111111111111111111111111111", "positions_angstrom": [[1.687, 5.41, 9.953], [0.858, 0.258, 6.59], [0.683, 7.931, 6.242], [0.767, 7.976, 7.872], [6.694, 3.769, 15.883], [5.648, 7.048, 6.497], [1.409, 3.101, 6.655], [4.248, 5.685, 12.833], [6.904, 7.275, 5.444], [3.01, 2.024, 11.962], [10.223, 9.412, 12.569], [8.52, 2.298, 8.117], [5.055, 2.101, 17.193], [5.764, 10.503, 11.898], [2.857, 6.079, 7.962], [4.304, 10.02, 14.004], [2.722, 5.921, 13.529], [5.722, 3.598, 17.138], [8.686, 7.733, 11.208], [4.439, 2.573, 12.262], [10.346, 3.455, 6.397], [1.143, 9.414, 5.708], [1.875, 2.14, 13.16], [9.354, 9.228, 11.282], [4.306, 6.373, 5.841], [8.108, 4.556, 6.896], [7.948, 8.412, 7.529], [8.141, 2.042, 5.644], [8.217, 10.38, 11.156], [7.556, 2.548, 9.429], [8.878, 5.203, 11.574], [2.036, 8.193, 9.787], [4.918, 6.682, 11.722], [8.178, 8.204, 5.908], [6.701, 10.525, 10.648], [1.36, 10.481, 8.113], [1.685, 6.778, 5.714], [10.412, 3.68, 10.031], [6.373, 9.363, 9.534], [2.143, 7.267, 12.872], [8.206, 0.493, 6.198], [6.148, 6.028, 7.645], [9.433, 3.687, 11.309], [6.993, 0.261, 7.293], [1.692, 4.755, 12.914], [5.586, 9.478, 13.215], [1.627, 2.932, 8.242], [8.802, 3.104, 6.721], [10.15, 9.455, 9.869], [5.395, 8.51, 7.226], [6.852, 3.969, 9.147], [8.266, 2.677, 10.867], [6.436, 6.19, 11.286], [9.749, 0.4, 6.712], [2.838, 5.842, 6.368], [1.49, 3.77, 9.701], [7.967, 6.342, 10.826], [5.066, 8.128, 12.378], [6.639, 9.308, 7.961], [1.596, 1.596, 6.022], [0.96, 3.421, 13.532], [2.412, 4.269, 6.082], [2.452, 2.951, 10.638], [6.474, 1.376, 9.722], [9.667, 7.594, 5.719], [8.064, 9.692, 5.203], [2.662, 6.662, 9.496], [0.899, 9.18, 8.963], [7.376, 5.182, 8.213], [8.225, 6.109, 9.226], [10.074, 3.166, 12.657], [4.048, 6.647, 10.328], [4.763, 7.092, 22.84], [4.433, 8.842, 24.651], [3.284, 10.592, 24.226], [7.242, 5.342, 24.605], [6.206, 7.023, 19.056], [9.686, 8.845, 24.649], [7.284, 10.596, 22.646], [8.974, 3.604, 18.904], [0.621, 1.842, 23.119], [1.938, 9.19, 15.452], [5.877, 5.341, 23.127], [8.991, 7.061, 19.056], [3.287, 3.592, 24.223], [1.99, 5.348, 24.602], [9.836, 8.806, 17.126], [7.29, 7.086, 22.644], [6.336, 3.66, 18.716], [7.572, 10.62, 20.542], [4.76, 3.592, 22.832], [4.759, 10.595, 22.841], [10.012, 7.096, 22.836], [1.988, 1.842, 24.592], [9.685, 5.348, 24.652], [2.297, 10.522, 20.513], [3.446, 8.818, 20.654], [8.54, 7.092, 24.229], [5.876, 1.844, 23.13], [9.683, 1.838, 24.647], [8.539, 3.593, 24.234], [8.677, 1.872, 20.754], [2.035, 3.596, 22.639], [2.385, 3.558, 20.625], [4.834, 5.408, 19.295], [7.291, 3.593, 22.647], [0.098, 2.144, 17.378], [10.011, 3.596, 22.843], [0.937, 1.826, 20.98], [10.22, 1.83, 19.3], [10.005, 10.592, 22.83], [7.244, 8.842, 24.597], [10.148, 5.347, 19.265], [2.035, 10.589, 22.638], [2.039, 7.092, 22.639], [7.579, 3.603, 20.494], [7.579, 7.073, 20.537], [4.43, 1.847, 24.651], [4.971, 8.771, 19.182], [3.287, 7.091, 24.227], [3.416, 5.399, 20.75], [4.864, 1.73, 19.33], [2.284, 7.123, 20.49], [3.683, 7.064, 18.807], [0.885, 5.464, 20.948], [0.947, 10.54, 19.019], [0.626, 5.346, 23.124], [1.015, 7.234, 18.874], [1.992, 8.844, 24.596], [8.906, 10.644, 18.897], [0.893, 8.808, 20.963], [8.539, 10.592, 24.228], [7.241, 1.846, 24.606], [10.091, 8.874, 19.251], [6.125, 5.227, 20.93], [4.432, 5.338, 24.646], [0.625, 8.846, 23.121], [5.873, 8.844, 23.127], [4.696, 4.866, 17.19], [6.144, 1.915, 20.916], [3.709, 10.58, 18.844], [10.5, 5.266, 17.206], [8.664, 8.883, 20.728], [2.447, 1.742, 15.962], [6.154, 8.854, 20.935], [8.664, 5.289, 20.778], [5.323, 8.914, 17.147], [8.474, 1.067, 15.733], [4.098, 1.423, 9.697], [2.098, 3.61, 16.923], [3.786, 10.563, 16.304], [0.956, 7.302, 16.508], [3.44, 1.722, 20.796], [0.476, 10.783, 16.388], [0.393, 6.49, 11.815], [3.772, 3.513, 19.12], [7.654, 9.879, 16.808], [2.105, 9.575, 13.183], [9.017, 3.309, 16.354], [6.902, 9.334, 14.076], [2.839, 0.517, 11.403], [4.655, 6.896, 16.306], [5.378, 3.629, 13.906], [1.072, 3.655, 19.156], [8.526, 0.356, 13.639], [6.275, 10.607, 18.983], [2.76, 5.863, 15.124], [0.493, 3.661, 15.003]]}, "run_times": ["melt and quench of 2 cells with the learned potential PET-MAD, 64 runs (168 atoms): 3,001 to 10,819 s each on 4 vCPUs (AMD EPYC, Intel Xeon).", "r²SCAN relaxation, 126 runs (168 atoms): 140 to 1,086 s each on 16 vCPUs (AMD EPYC, Intel Xeon).", "HSE06 single point, 4 runs (168 atoms): 629 to 934 s each on 16 vCPUs (AMD EPYC, Intel Xeon)."]}